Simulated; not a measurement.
{"formula": "PdPt8", "space_group": "I4/mmm", "property": "magnetic ground state among collinear orders", "method": {"name": "r²SCAN", "program": "dft", "known_error": "On metals with no moment on V to Ni or in an f shell in our tests, it told rightly whether a magnet has a net moment or is an antiferromagnet in 4 of 7, gave moments to 7 of 18 that have no magnetic order, and made weak magnets' moments several times too large. Its competing phases and elements may have used any of our builds. Put on one zero, their energies agreed within 0.13 meV per atom in nine of ten, but about one magnetic run in fifty ended in another state."}, "notes": ["The moments are spins alone, and a site's is that within a sphere whose radius is about 0.4 of its atom's shortest bond.", "A label such as Pt1 counts that element's sites, in the structure's order.", "The values with spin–orbit coupling rest on a further run, with no atom moved and the spins started along c. All the others leave it out."], "caution": "Some of these results are doubtful; see the notes after them.", "structure": {"cell": {"a": 8.349, "c": 3.941}, "sites": [["Pd", "2a", 0, 0, 0], ["Pt", "8h", 0.3335, 0.3335, 0], ["Pt", "8i", 0.3327, 0, 0]], "relaxed_in": "r²SCAN", "starting_structure": "a calculated one from the Alexandria database"}, "values": {"magnetic_order": "ferromagnetic", "kind_of_order_is_decided_in_this_method": false, "net_moment_μB_per_formula_unit": 2.91, "magnetisation_T": 0.25, "site_moments_μB": {"Pd": 0.37, "Pt1": 0.35, "Pt2": 0.3}, "spin_polarisation_at_fermi_level_percent": -27, "with_spin_orbit": {"sizes_of_spin_moments_μB": {"Pd": 0.0, "Pt": 0.0}, "net_spin_moment_μB_per_formula_unit": 0.0}, "without_it_on_the_same_k_points": {"sizes_of_spin_moments_μB": {"Pd": 0.17, "Pt": 0.16}, "net_spin_moment_μB_per_formula_unit": 1.36}, "list_of_orders": [{"order": "parallel spins", "energy_meV_per_magnetic_atom": 0}, {"order": "no moments", "energy_meV_per_magnetic_atom": 3.4}]}, "ground_state": {"method": "r²SCAN", "program": "dft", "energy_above_hull_meV_per_atom": 5}, "notes_on_the_results": {"notes": ["By their coarse meshes of k-points, the list's energies can be several meV off.", "The polarisation is averaged over about 0.1 eV, and is negative since it favours the minority spin.", "The magnetic order is undecided, since the lowest states are too close to rank with confidence. One of them has no moments, and the values are for another. DFT often gives a metal weak moments that the real one lacks, so this one's may not be real.", "This is the lowest state found from 54 collinear starts. The list's distances and energies, per Pd or Pt atom, are from rougher runs with fewer k-points, on the structure relaxed from parallel spins. With the full k-points, and relaxed only where that promised a gain, the best other state lies 1.7 meV per Pd or Pt atom higher.", "Its states at the Fermi level have no value with spin–orbit coupling, since the ground state and the further runs with it and without it don't all have the same net moment, which may or may not be the coupling's doing.", "The moments vanish in a run with spin–orbit coupling, so the magnetic order that is given may exist only without it."]}}